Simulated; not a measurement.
{"subject": "A step of wet etching: the Si–O bond of Si(OH)₂F–OH, attacked in water by H₂F₃⁻, with 3 further water molecules", "context": "The molecule can be a dissolved product of etching. The etchant is met in concentrated HF. Clusters and etchants are crossed systematically, so this needn't be a workable etch, and one step's rate isn't a film's etch rate.", "cluster_smiles": "O[Si:1](O)(F)[OH:2]", "etchant_smiles": "[F-:3].F.F", "numbered_atoms": "1 is the centre, 2 leaves it, and 3 or an atom like it attacks. Protons on N, O, S and halogens are free to move, so the names are of the starting forms.", "total_charge": -1, "method": {"search": "A learned potential (OrbMol-v2), with a correction for the solvent that we fitted to DFT, searched at random for the complexes, intermediates and saddles, with protons passing directly or by way of the other molecules. It kept only paths on which the named etchant breaks the named bond, though a water may bind the centre too, and which leave the cluster's other bonds whole. So an attack by another of the molecules, on another bond or on a capping group may be faster. Most of that search ran on a quicker network that we taught to copy the potential, which then refined the lowest. All structures are closed shells, so no path by way of radicals, or of the solid's own electrons and holes, was searched.", "structures_and_vibrations": "B3LYP-D4 in PySCF, in a C-PCM continuum of water with SMD's radii (but at least 2 Å for metals), then converged the lowest candidates, followed each saddle downhill to both its ends by relaxations in short steps, and gave the vibrations, by differences of its forces. Its basis is def2-SVP on H to F, and def2-TZVP on heavier atoms without the main groups' f functions, with diffuse functions on N, chalcogens and halogens. Every structure, vibration and energy here is from DFT or beyond. ", "energies": "Final energies are single points by PySCF, in the def2-TZVPD basis with density fitting, in SMD's continuum of water at 25 °C, with SMD18's radii for Br and I and at least 2 Å for each metal. Elements past Kr have def2's scalar-relativistic core potentials, and there is no other relativity, no spin–orbit coupling and no counterpoise correction. The second continuum is C-PCM, with 1.2 times the van der Waals radii (1.32 Å for H, and at least 2.4 Å for metals) and no surface tensions. The values in a vacuum are on the same structures. There most ions with two or more negative charges don't bind their last electrons, which only the basis holds in. CCSD(T) is a composite estimate of its basis limit in a vacuum, with ωB97M-V's solvation energy added: Hartree–Fock in quadruple zeta, MP2's correlation extrapolated from triple and quadruple zeta (both by PySCF), and Psi4's DLPNO-CCSD(T) less its local MP2 in triple zeta, with its normal cut-offs, but for a tight one on pairs and looser ones on triples. The bases are jun-cc-pV(n+d)Z for H, B to F and Al to Cl, cc-pwCVnZ for the d block, and aug-cc-pwCVnZ less its highest diffuse shell for the heavier p block, with core potentials from Cu on. The d block's outer cores and the heavier p block's d shells are correlated, and other cores are frozen. On 14 small reactions of ours, the local approximation was 0.014 eV (0.6% of their mean size) from canonical CCSD(T) on average, and at most 0.04 eV (3%), and bound every complex a little too weakly.", "charges_and_bond_orders": "Charges, Wiberg's bond orders (both in intrinsic atomic orbitals) and frontier levels are ωB97M-V's in SMD. Atoms are numbered by their lines in that point's own structure, and angles are in degrees.", "free_energies": "A free energy adds to each method's energy the zero-point and thermal terms of a rigid rotor and harmonic oscillator, with Grimme's free-rotor entropy for soft modes, at 1 mol/L. Each state is the lowest arrangement that was found for it, with no symmetry number or entropy of conformers, so values are for one bond. Changes of conformer and of hydrogen bonds, the moves of protons away from an intermediate's centre or within the reactants' and products' complexes, and a metal's uptake of water are all taken to be fast.", "barriers_and_rates": "The barrier is the largest rise in free energy along the path, from the separate reactants, their complex, or any intermediate that is reached before that rise's top. B3LYP-D4, with estimated thermal terms, judges which minima off the path are so reached. But where such a minimum seemed deep enough to raise the barrier, and its way in lay within about 30 kJ/mol of that top, ωB97M-V at 25 °C settles it for all methods. Every method's barrier is along the path that is lowest by ωB97M-V, which needn't be its own lowest. Rates are Eyring's, with no tunnelling or recrossing. The continuum is that of pure water at 25 °C at every temperature, which is a rough stand-in for a hot or concentrated bath, and its own entropy is counted in the energy. Bringing molecules together costs a gas's entropy here, so a barrier from the separate reactants probably grows too fast with temperature, by roughly 15 kJ/mol in 100 K, and these rates give no reliable activation energy."}, "known_errors": "These calculations missed their check against measurements, in every method. On 31 measured rates of molecules in water, ωB97M-V's barriers are 13 kJ/mol (17%) off on average, which is over a hundredfold in rate. It orders 49 of 53 clearly different pairs of molecules' rates rightly, but its differences are about as far off as the measured ones are large. Against 19 etch rates of Si, Ge and their compounds, each taken as one site's barrier, it's 27 kJ/mol (30%) off, and orders only 16 of 21 clear pairs rightly, so it doesn't predict selectivities. Its 22 activation energies are 30 kJ/mol (51%) too low on average. No molecule tested an oxidation, fluoride's attack on Si, or any bond of Si or Ge but Si–O, and nothing tested HfO₂, ZrO₂, a low-k film or any III–V compound but AlN. For Si–O bonds, ωB97M-V's barriers are 13 kJ/mol (19%) too high on average for four methylsiloxanes with H₃O⁺ and OH⁻, but 30 (30%) too low against six etch rates of silica. In our own tests, three new searches in place of the one, with an earlier and less thorough way of following them up, moved 102 barriers by 4 kJ/mol (6%) on average, 13 of them by over 10, and by at most 26. Converging and vibrating the structures again in a triple-zeta basis on every atom moved 21 smaller cases' barriers by 1.2 kJ/mol (1.4%) on average, and by at most 4. The forces leave out the grid's response. Adding it, on a finer grid, moved 34 structures' free energies by 0.3 kJ/mol on average (0.4% of a typical barrier), and by at most 3.", "separate_reactants": {"about": "The zero of every level is the cluster alone at 1 mol/L, and the etchant together with its waters at 1 mol/L, each in the continuum.", "cluster": {"centre": "Si2", "centre's_charge": 2.03, "centre's_neighbours": [{"atoms": "Si2–O4", "group": "OH, which leaves", "length_ang": 1.617, "bond_order": 0.77, "charge": -0.91, "hydrogen_bonds_accepted": 0}, {"atoms": "Si2–O1", "group": "OH", "length_ang": 1.621, "bond_order": 0.77, "charge": -0.91, "hydrogen_bonds_accepted": 0, "angle_from_the_leaving_atom": 104}, {"atoms": "Si2–O3", "group": "OH", "length_ang": 1.624, "bond_order": 0.77, "charge": -0.92, "hydrogen_bonds_accepted": 0, "angle_from_the_leaving_atom": 110}, {"atoms": "Si2–F5", "group": "F", "length_ang": 1.612, "bond_order": 0.62, "charge": -0.59, "hydrogen_bonds_accepted": 0, "angle_from_the_leaving_atom": 111}], "highest_filled_eV": -11.903, "lowest_empty_eV": 0.567}, "etchant_with_its_waters": {"molecules": "HF₂⁻ + HF + 3 H₂O", "highest_filled_eV": -11.493}}, "mechanism": "associative: the centre takes a new group, and the bond breaks afterwards", "lowest_path_found": [{"point": "the reactants' complex", "molecules": "SiH₃O₃F + HF₂⁻ + HF + 3 H₂O", "free_energy_at_25_C_kJ_per_mol": {"ωB97M-V": 2.0, "PBE0-D3(BJ)": -4.3, "r²SCAN-D4": -11.3, "LC-ωPBE-D3(BJ)": 4.7, "CCSD(T)": 6.7, "ωB97M-V in C-PCM": 6.0}, "energy_without_thermal_terms_by_ωB97M-V_kJ_per_mol": -64.1, "centre": "Si2", "centre's_charge": 1.99, "centre's_neighbours": [{"atoms": "Si2–O5", "group": "OH, which leaves", "length_ang": 1.628, "bond_order": 0.75, "charge": -0.92, "hydrogen_bonds_accepted": 1}, {"atoms": "Si2–O1", "group": "OH", "length_ang": 1.618, "bond_order": 0.79, "charge": -0.94, "hydrogen_bonds_accepted": 0, "angle_from_the_leaving_atom": 110}, {"atoms": "Si2–O3", "group": "OH", "length_ang": 1.62, "bond_order": 0.79, "charge": -0.94, "hydrogen_bonds_accepted": 0, "angle_from_the_leaving_atom": 113}, {"atoms": "Si2–F4", "group": "F", "length_ang": 1.613, "bond_order": 0.61, "charge": -0.59, "hydrogen_bonds_accepted": 0, "angle_from_the_leaving_atom": 109}]}, {"point": "saddle 1", "what": "Between the two ends of its descents, Si2–F8 forms.", "unstable_mode_per_cm": "186i", "that_mode_mostly_changes": ["Si2–F8"], "free_energy_at_25_C_kJ_per_mol": {"ωB97M-V": 28.9, "PBE0-D3(BJ)": 34.6, "r²SCAN-D4": 23.8, "LC-ωPBE-D3(BJ)": 39.1, "CCSD(T)": 34.4, "ωB97M-V in C-PCM": 33.1}, "energy_without_thermal_terms_by_ωB97M-V_kJ_per_mol": -42.8, "centre": "Si2", "centre's_charge": 1.96, "centre's_neighbours": [{"atoms": "Si2–O5", "group": "OH, which leaves", "length_ang": 1.634, "bond_order": 0.75, "charge": -0.91, "hydrogen_bonds_accepted": 1}, {"atoms": "Si2–O1", "group": "OH", "length_ang": 1.64, "bond_order": 0.76, "charge": -0.91, "hydrogen_bonds_accepted": 0, "angle_from_the_leaving_atom": 119}, {"atoms": "Si2–O3", "group": "OH", "length_ang": 1.655, "bond_order": 0.71, "charge": -0.89, "hydrogen_bonds_accepted": 1, "angle_from_the_leaving_atom": 116}, {"atoms": "Si2–F4", "group": "F", "length_ang": 1.638, "bond_order": 0.56, "charge": -0.62, "hydrogen_bonds_accepted": 0, "angle_from_the_leaving_atom": 98}, {"atoms": "Si2–F8", "group": "F", "length_ang": 2.233, "bond_order": 0.2, "charge": -0.64, "hydrogen_bonds_accepted": 1, "angle_from_the_leaving_atom": 87}]}, {"point": "intermediate 1", "what": "an adduct", "molecules": "SiH₃O₃F₂⁻ + 2 HF + 3 H₂O", "free_energy_at_25_C_kJ_per_mol": {"ωB97M-V": 2.9, "PBE0-D3(BJ)": 4.0, "r²SCAN-D4": -7.8, "LC-ωPBE-D3(BJ)": 6.9, "CCSD(T)": 8.0, "ωB97M-V in C-PCM": 7.9}, "energy_without_thermal_terms_by_ωB97M-V_kJ_per_mol": -69.8, "centre": "Si2", "centre's_charge": 1.96, "centre's_neighbours": [{"atoms": "Si2–O5", "group": "OH, which leaves", "length_ang": 1.69, "bond_order": 0.65, "charge": -0.88, "hydrogen_bonds_accepted": 1}, {"atoms": "Si2–O1", "group": "OH", "length_ang": 1.689, "bond_order": 0.66, "charge": -0.88, "hydrogen_bonds_accepted": 1, "angle_from_the_leaving_atom": 119}, {"atoms": "Si2–O3", "group": "OH", "length_ang": 1.673, "bond_order": 0.71, "charge": -0.93, "hydrogen_bonds_accepted": 0, "angle_from_the_leaving_atom": 120}, {"atoms": "Si2–F4", "group": "F", "length_ang": 1.689, "bond_order": 0.49, "charge": -0.66, "hydrogen_bonds_accepted": 0, "angle_from_the_leaving_atom": 89}, {"atoms": "Si2–F8", "group": "F", "length_ang": 1.737, "bond_order": 0.48, "charge": -0.67, "hydrogen_bonds_accepted": 0, "angle_from_the_leaving_atom": 90}]}, {"point": "saddle 2", "what": "Between the two ends of its descents, H15 moves from F7 to O10, H17 moves from F6 to O9 and H20 moves from O10 to O5.", "unstable_mode_per_cm": "509i", "that_mode_mostly_changes": ["O10–H20", "O5–H20"], "free_energy_at_25_C_kJ_per_mol": {"ωB97M-V": 23.4, "PBE0-D3(BJ)": 19.0, "r²SCAN-D4": 4.5, "LC-ωPBE-D3(BJ)": 22.5, "CCSD(T)": 32.9, "ωB97M-V in C-PCM": 30.3}, "energy_without_thermal_terms_by_ωB97M-V_kJ_per_mol": -45.1, "centre": "Si2", "centre's_charge": 1.97, "centre's_neighbours": [{"atoms": "Si2–O5", "group": "OH₂, which leaves", "length_ang": 1.716, "bond_order": 0.58, "charge": -0.78, "hydrogen_bonds_accepted": 0}, {"atoms": "Si2–O1", "group": "OH", "length_ang": 1.666, "bond_order": 0.73, "charge": -0.92, "hydrogen_bonds_accepted": 0, "angle_from_the_leaving_atom": 120}, {"atoms": "Si2–O3", "group": "OH", "length_ang": 1.685, "bond_order": 0.67, "charge": -0.89, "hydrogen_bonds_accepted": 1, "angle_from_the_leaving_atom": 117}, {"atoms": "Si2–F4", "group": "F", "length_ang": 1.687, "bond_order": 0.5, "charge": -0.65, "hydrogen_bonds_accepted": 0, "angle_from_the_leaving_atom": 89}, {"atoms": "Si2–F8", "group": "F", "length_ang": 1.714, "bond_order": 0.49, "charge": -0.66, "hydrogen_bonds_accepted": 0, "angle_from_the_leaving_atom": 88}], "other_changing_bonds": [{"atoms": "O5–H20", "length_ang": 1.165, "bond_order": 0.45}, {"atoms": "F6–H17", "length_ang": 1.204, "bond_order": 0.35}, {"atoms": "F7–H15", "length_ang": 1.417, "bond_order": 0.21}, {"atoms": "O9–H17", "length_ang": 1.15, "bond_order": 0.48}, {"atoms": "O10–H15", "length_ang": 1.04, "bond_order": 0.63}, {"atoms": "O10–H20", "length_ang": 1.253, "bond_order": 0.38}]}, {"point": "intermediate 2", "what": "an adduct", "molecules": "SiH₄O₃F₂ + HF₂⁻ + 3 H₂O", "free_energy_at_25_C_kJ_per_mol": {"ωB97M-V": 7.2, "PBE0-D3(BJ)": 12.5, "r²SCAN-D4": 1.2, "LC-ωPBE-D3(BJ)": 15.9, "CCSD(T)": 9.1, "ωB97M-V in C-PCM": 14.0}, "energy_without_thermal_terms_by_ωB97M-V_kJ_per_mol": -71.9, "centre": "Si2", "centre's_charge": 1.97, "centre's_neighbours": [{"atoms": "Si2–O5", "group": "OH₂, which leaves", "length_ang": 1.877, "bond_order": 0.42, "charge": -0.73, "hydrogen_bonds_accepted": 0}, {"atoms": "Si2–O1", "group": "OH", "length_ang": 1.643, "bond_order": 0.76, "charge": -0.94, "hydrogen_bonds_accepted": 0, "angle_from_the_leaving_atom": 94}, {"atoms": "Si2–O3", "group": "OH", "length_ang": 1.672, "bond_order": 0.69, "charge": -0.89, "hydrogen_bonds_accepted": 1, "angle_from_the_leaving_atom": 86}, {"atoms": "Si2–F4", "group": "F", "length_ang": 1.688, "bond_order": 0.53, "charge": -0.64, "hydrogen_bonds_accepted": 0, "angle_from_the_leaving_atom": 173}, {"atoms": "Si2–F7", "group": "F", "length_ang": 1.638, "bond_order": 0.58, "charge": -0.6, "hydrogen_bonds_accepted": 0, "angle_from_the_leaving_atom": 85}]}, {"point": "saddle 3", "what": "Between the two ends of its descents, Si2–O5 breaks.", "unstable_mode_per_cm": "48i", "that_mode_mostly_changes": ["Si2–O5"], "free_energy_at_25_C_kJ_per_mol": {"ωB97M-V": 13.8, "PBE0-D3(BJ)": 23.3, "r²SCAN-D4": 11.3, "LC-ωPBE-D3(BJ)": 28.0, "CCSD(T)": 14.2, "ωB97M-V in C-PCM": 16.9}, "energy_without_thermal_terms_by_ωB97M-V_kJ_per_mol": -58.9, "centre": "Si2", "centre's_charge": 2.02, "centre's_neighbours": [{"atoms": "Si2–O5", "group": "OH₂, which leaves", "length_ang": 2.432, "bond_order": 0.17, "charge": -0.79, "hydrogen_bonds_accepted": 0}, {"atoms": "Si2–O1", "group": "OH", "length_ang": 1.607, "bond_order": 0.82, "charge": -0.94, "hydrogen_bonds_accepted": 0, "angle_from_the_leaving_atom": 86}, {"atoms": "Si2–O3", "group": "OH", "length_ang": 1.631, "bond_order": 0.76, "charge": -0.91, "hydrogen_bonds_accepted": 0, "angle_from_the_leaving_atom": 80}, {"atoms": "Si2–F4", "group": "F", "length_ang": 1.629, "bond_order": 0.58, "charge": -0.61, "hydrogen_bonds_accepted": 0, "angle_from_the_leaving_atom": 173}, {"atoms": "Si2–F7", "group": "F", "length_ang": 1.612, "bond_order": 0.61, "charge": -0.59, "hydrogen_bonds_accepted": 0, "angle_from_the_leaving_atom": 77}]}, {"point": "the products' complex", "molecules": "SiH₂O₂F₃⁻ + HF + 4 H₂O", "free_energy_at_25_C_kJ_per_mol": {"ωB97M-V": -20.5, "PBE0-D3(BJ)": -13.8, "r²SCAN-D4": -24.4, "LC-ωPBE-D3(BJ)": -10.7, "CCSD(T)": -21.3, "ωB97M-V in C-PCM": -18.6}, "energy_without_thermal_terms_by_ωB97M-V_kJ_per_mol": -93.9, "centre": "Si2", "centre's_charge": 2.0, "centre's_neighbours": [{"atoms": "Si2–O5", "group": "OH₂, which leaves", "length_ang": 4.385, "bond_order": 0, "charge": -0.72, "hydrogen_bonds_accepted": 1}, {"atoms": "Si2–O1", "group": "OH", "length_ang": 1.681, "bond_order": 0.67, "charge": -0.89, "hydrogen_bonds_accepted": 1}, {"atoms": "Si2–O3", "group": "OH", "length_ang": 1.668, "bond_order": 0.69, "charge": -0.9, "hydrogen_bonds_accepted": 1}, {"atoms": "Si2–F4", "group": "F", "length_ang": 1.707, "bond_order": 0.5, "charge": -0.66, "hydrogen_bonds_accepted": 0}, {"atoms": "Si2–F6", "group": "F", "length_ang": 1.701, "bond_order": 0.5, "charge": -0.66, "hydrogen_bonds_accepted": 0}, {"atoms": "Si2–F8", "group": "F", "length_ang": 1.646, "bond_order": 0.58, "charge": -0.61, "hydrogen_bonds_accepted": 0}]}], "barrier": {"at_25_C_kJ_per_mol": {"ωB97M-V": 28.9, "PBE0-D3(BJ)": 38.9, "r²SCAN-D4": 35.2, "LC-ωPBE-D3(BJ)": 39.1, "CCSD(T)": 34.4, "ωB97M-V in C-PCM": 33.1}, "range_over_the_methods_kJ_per_mol": 10.2, "that_range_as_percent_of_ωB97M-V's_barrier": 35, "by_ωB97M-V_it_runs": "from the separate reactants to saddle 1", "its_parts_by_ωB97M-V_kJ_per_mol": {"energy_in_a_vacuum": -114.4, "the_continuum": 71.6, "zero_point_energy": 15.1, "thermal_enthalpy": -2.9, "minus_T_times_entropy": 59.4}, "the_same_rise_by_the_structures'_B3LYP-D4_kJ_per_mol": 35.9}, "rates": [{"celsius": 25, "barrier_by_ωB97M-V_kJ_per_mol": 28.9, "log10_of_the_rate_per_second_with_1_mol_per_L_of_etchant": {"ωB97M-V": 7.7, "PBE0-D3(BJ)": 6.0, "r²SCAN-D4": 6.6, "LC-ωPBE-D3(BJ)": 5.9, "CCSD(T)": 6.8, "ωB97M-V in C-PCM": 7.0}, "log10_of_the_dilute_rate_constant_from_the_separate_reactants_by_ωB97M-V_L_per_mol_s": 7.7}, {"celsius": 80, "barrier_by_ωB97M-V_kJ_per_mol": 39.9, "log10_of_the_rate_per_second_with_1_mol_per_L_of_etchant": {"ωB97M-V": 7.0, "PBE0-D3(BJ)": 6.1, "r²SCAN-D4": 7.7, "LC-ωPBE-D3(BJ)": 5.5, "CCSD(T)": 6.2, "ωB97M-V in C-PCM": 6.3}}], "net_reaction": {"about": "That bond's reaction with the neutral reagent, between separate molecules in the continuum with no explicit water, each at 1 mol/L but for water, which is pure. Against eight measured equilibria, ωB97M-V's net reactions are 28 kJ/mol (109%) too favourable for the four in which HF replaces a borate's OH, and 6 (47%) off on average for the rest. Against the NBS tables (Wagman et al., J. Phys. Chem. Ref. Data 11, Suppl. 2, 1982), ωB97M-V in SMD hydrates a lone HF 14 kJ/mol (43%) too weakly, and a water 4 kJ/mol (16%) too strongly, which by itself makes the side with HF too high.", "smiles": "F + O[Si](O)(O)F >> O + O[Si](O)(F)F", "free_energy_at_25_C_kJ_per_mol": {"ωB97M-V": -28.8, "PBE0-D3(BJ)": -27.6, "r²SCAN-D4": -31.4, "LC-ωPBE-D3(BJ)": -27.3, "CCSD(T)": -30.2, "ωB97M-V in C-PCM": -26.2}, "energy_without_thermal_terms_by_ωB97M-V_kJ_per_mol": -37.9}, "other_saddles_or_held_points": {"about": "These are the structures' own B3LYP-D4 energies, with no thermal terms, above the reactants' complex. None is on the paths above.", "list": [{"between": ["the products' complex", "intermediate 1"], "is_a_saddle": true, "energy_kJ_per_mol": 53.8, "changing_bonds_ang": ["Si–O 2.19", "O–H 1.07", "F–H 1.34"]}]}, "starts_in_the_search": 9329, "series": ["Si–OH, with OH or F on the centre, in which what changes is the number of F groups on the centre", "Si(OH)₂F–OH with each etchant"], "structures_ang": {"the separate cluster": ["O -1.087 -1.129 0.441", "Si -0.142 0.113 -0.001", "O 1.451 -0.195 -0.054", "O -0.678 0.520 -1.471", "F -0.366 1.325 1.038", "H -0.945 -1.585 1.284", "H 1.980 -0.239 0.757", "H -0.212 1.190 -1.994"], "the reactants' complex": ["O 1.295 -2.313 -0.604", "Si 1.175 -1.384 0.715", "O 2.008 0.004 0.662", "F 1.878 -2.244 1.883", "O -0.393 -1.170 1.099", "F 1.155 -1.079 -2.890", "F -0.625 2.871 1.098", "F 0.864 2.037 -0.480", "O -0.317 0.665 -2.332", "O -2.191 -0.551 -0.905", "O -1.072 0.761 2.757", "H 1.256 -1.884 -1.502", "H 1.601 0.801 0.225", "H -0.634 -0.463 1.772", "H 0.039 2.513 0.383", "H 0.138 1.241 -1.652", "H 0.442 -0.214 -2.638", "H -1.076 0.225 -1.842", "H -2.536 -1.351 -1.330", "H -1.615 -0.874 -0.172", "H -0.913 1.576 2.230", "H -0.479 0.834 3.521"], "saddle 1": ["O 3.084 -0.821 0.927", "Si 1.580 -0.884 0.274", "O 1.368 -0.617 -1.346", "F 1.460 -2.517 0.223", "O 0.288 -0.578 1.225", "F -2.235 1.215 -1.509", "F 0.913 3.268 0.960", "F 1.929 1.321 0.212", "O -1.851 -2.216 0.441", "O -1.367 -0.982 -1.935", "O -1.268 1.587 1.059", "H 3.409 0.085 1.046", "H 1.504 0.313 -1.593", "H -0.208 0.287 1.166", "H 1.378 2.402 0.631", "H -2.673 -1.910 0.853", "H -1.861 0.268 -1.712", "H -1.138 -1.694 0.875", "H -0.387 -0.908 -1.863", "H -1.632 -1.508 -1.133", "H -0.657 2.351 1.045", "H -1.639 1.539 0.153"], "intermediate 1": ["O 1.336 -1.710 -0.086", "Si 1.225 -0.807 -1.509", "O 2.604 -0.401 -2.364", "F 1.370 0.607 -0.595", "O -0.293 -0.281 -2.033", "F -2.428 -0.706 1.270", "F 0.662 1.271 2.742", "F 1.040 -2.267 -2.432", "O 0.050 -0.937 2.131", "O -0.625 2.811 0.926", "O -1.970 0.913 -0.368", "H 1.263 -2.666 -0.222", "H 2.841 -1.051 -3.041", "H -1.329 0.498 -1.018", "H -1.208 3.431 1.389", "H 0.556 -1.222 1.319", "H -0.902 -0.906 1.850", "H 0.398 0.272 2.462", "H -0.149 2.321 1.635", "H -0.747 -0.907 -2.615", "H -2.222 0.081 0.469", "H -1.474 1.655 0.091"], "saddle 2": ["O 2.304 -0.878 2.407", "Si 1.422 -0.508 1.043", "O 2.132 -0.002 -0.399", "F 1.320 1.101 1.544", "O -0.291 -0.606 1.063", "F -0.987 2.756 -0.872", "F -1.093 -0.739 -2.612", "F 1.443 -2.140 0.521", "O 0.320 1.190 -2.047", "O -1.509 -1.960 -0.524", "O -1.797 1.502 1.267", "H 2.551 -1.811 2.469", "H 2.411 -0.737 -0.967", "H -0.829 0.243 1.208", "H -1.374 -1.465 -1.428", "H 1.025 0.835 -1.444", "H -0.312 1.956 -1.468", "H -0.279 0.378 -2.298", "H -2.456 -1.920 -0.318", "H -0.879 -1.292 0.329", "H -1.609 2.052 2.044", "H -1.513 2.046 0.482"], "intermediate 2": ["O 1.015 1.354 0.437", "Si -0.303 1.712 -0.476", "O -0.385 1.282 -2.089", "F 0.269 3.260 -0.829", "O -1.135 0.064 -0.137", "F 1.641 -1.039 1.474", "F -1.611 2.353 0.275", "F 0.271 -1.422 3.275", "O 0.304 -2.053 -0.622", "O 1.112 -0.913 -2.990", "O -1.988 -0.353 2.303", "H 1.147 0.454 0.813", "H -2.186 0.473 2.771", "H -0.628 -0.784 -0.376", "H 2.035 -0.620 -3.038", "H 0.931 -1.253 2.436", "H 0.936 -1.825 0.097", "H 0.736 -1.773 -1.464", "H 0.604 -0.110 -2.733", "H -0.084 1.986 -2.684", "H -1.485 -0.064 0.802", "H -1.196 -0.727 2.756"], "saddle 3": ["O 0.239 2.371 -0.310", "Si -1.196 2.329 -1.030", "O -1.419 1.723 -2.527", "F -1.388 3.907 -1.382", "O -1.204 -0.052 -0.533", "F 1.390 -1.153 2.311", "F -2.454 2.161 -0.036", "F 1.300 -3.059 1.021", "O 0.953 -1.674 -1.283", "O 1.966 0.459 0.208", "O -1.093 -0.212 2.197", "H 0.813 1.577 -0.093", "H -0.185 -0.581 2.323", "H -0.463 -0.616 -0.847", "H 1.792 -0.217 -0.481", "H 1.347 -2.189 1.641", "H 1.079 -2.331 -0.562", "H 1.076 -2.151 -2.117", "H 1.800 -0.034 1.045", "H -1.459 0.757 -2.593", "H -1.206 -0.152 0.451", "H -1.690 -0.863 2.595"], "the products' complex": ["O -0.538 -1.104 -2.012", "Si 0.986 -1.479 -1.411", "O 1.661 -0.681 -0.111", "F 1.715 -0.353 -2.466", "O -1.337 0.112 1.950", "F 0.258 -2.643 -0.406", "F 0.672 -1.066 2.403", "F 1.849 -2.677 -2.139", "O -0.618 2.551 1.093", "O 1.819 2.026 0.008", "O -2.548 -1.021 -0.167", "H -0.539 -0.393 -2.670", "H 1.360 -0.970 0.777", "H -1.090 1.034 1.657", "H -1.802 -0.304 1.170", "H -0.238 -0.542 2.206", "H -0.489 3.189 1.811", "H 1.802 1.040 -0.093", "H 0.282 2.420 0.693", "H 1.919 2.371 -0.892", "H -1.865 -1.050 -0.883", "H -3.258 -0.461 -0.516"]}, "run_times": ["search by a learned potential (OrbMol-v2) plus a model of solvation, 2 runs (14 to 22 atoms): 416 to 1,114 s each on 16 vCPUs (AMD EPYC, Intel Xeon).", "convergence of saddles, with the descents to their ends, by B3LYP-D4 in C-PCM water, in PySCF, 4 runs (22 atoms): 428 to 1,867 s each on 8 vCPUs (AMD EPYC, Intel Xeon).", "relaxation of the lowest candidates by B3LYP-D4 in C-PCM water, in PySCF, 6 runs (22 atoms): 251 to 393 s each on 8 vCPUs (AMD EPYC, Intel Xeon).", "vibrations by B3LYP-D4 in C-PCM water, in PySCF, 7 runs (22 atoms): 425 to 1,063 s each on 16 vCPUs (AMD EPYC, Intel Xeon).", "def2-TZVPD single points in PySCF, in four functionals in SMD water, and in ωB97M-V also in C-PCM and a vacuum, 15 runs (2 to 22 atoms): 11 to 987 s each on 4 vCPUs (AMD EPYC, Intel Xeon).", "search by a learned potential (OrbMol-v2) plus a model of solvation, 4 runs (2 to 8 atoms): 10 to 142 s each on 4 vCPUs (AMD EPYC).", "relaxation of the lowest candidates by B3LYP-D4 in C-PCM water, in PySCF, 5 runs (2 to 14 atoms): 12 to 109 s each on 4 vCPUs (AMD EPYC).", "vibrations by B3LYP-D4 in C-PCM water, in PySCF, 5 runs (2 to 14 atoms): 7 to 177 s each on 4 vCPUs (AMD EPYC)."]}